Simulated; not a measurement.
{"formula": "RaScAtO6", "space_group": "P312", "property": "refractive index and optical absorption", "method": {"name": "r²SCAN by independent particles, moved to HSE06's gap, without excitons, local fields, phonons or spin–orbit coupling", "program": "dft", "known_error": "In our tests on 54 crystals with direct gaps over 1.2 eV, it missed the refractive index measured below the gap by 3% on average, while Abbe numbers were about a quarter too high, and absorption near the edge was often only half the measured."}, "notes": ["If p, d or f levels of At form a band edge, spin–orbit coupling mixes them, which can brighten a weak or forbidden transition, though not one that parity forbids, and can shrink the spread between polarisations.", "The onsets share the error of HSE06's gap. In our tests on 150 semiconductors to which it gave 1 to 4 eV, HSE06 missed the measured gap by 0.3 eV on average, and was up to about 1 eV too narrow in ionic ones.", "The remaining notes are on the crystal's structure and ground state.", "Nearly all the compounds of At and Ra from which the hull is built are copies of like elements' compounds, so a missing competing phase is likelier than usual.", "Spin–orbit coupling, left out unless a result names it, is strong in At. In our r²SCAN tests it raised four astatides' formation energies by 0.2 eV per At atom, lowered KAtF₄'s by as much, and narrowed the astatides' gaps by up to 0.9 eV.", "The gap in r²SCAN is typically 20 to 30% too narrow, by our tests."], "structure": {"cell": {"a": 5.527, "c": 5.883}, "sites": [["Ra", "1a", 0, 0, 0], ["Sc", "1d", "1/3", "2/3", 0.5], ["At", "1f", "2/3", "1/3", 0.5], ["O", "6l", 0.3952, 0.016, 0.6938]], "relaxed_in": "r²SCAN", "starting_structure": "a guess, made by putting other elements into another crystal's structure, with its cell estimated from like compounds, by learned potentials and a fit to DFT's volumes"}, "values": {"refractive_index_at_long_wavelengths": 1.93, "electronic_permittivity": 3.74, "refractive_index_at_589_nm": 2.01, "refractive_index_at_589_nm_by_polarisation": {"across c": 2.05, "along c": 1.93}, "birefringence_at_long_wavelengths": 0.092, "birefringence_at_589_nm": 0.117, "abbe_number": null, "onset_of_direct_absorption_at_1_per_μm_eV": 2.99, "onset_above_band_gap_eV": 0.37, "onset_of_direct_absorption_at_10_per_μm_eV": 3.64, "direct_absorption_at_589_nm_per_μm": 0, "efficiency_of_an_ideal_solar_cell_0.5_μm_thick_by_direct_absorption_percent": 5.9}, "ground_state": {"method": "r²SCAN", "program": "dft", "energy_above_hull_meV_per_atom": 57, "magnetic_order": "none"}, "notes_on_the_results": {"notes": ["Every transition is moved up by 1.08 eV, which makes the least direct gap 2.61 eV, as in HSE06. That is also its band gap.", "The transition across r²SCAN's least direct gap, at Γ, is weak: its Kane energy 2|p|²/m is 0.15 eV, as a mean over polarisations (0.00 across c and 0.45 along c). The first transition at that point whose mean Kane energy is 1 eV or more lies 1.01 eV higher.", "Direct absorption that is under 1 per μm, but can still matter in a thick piece, begins at the least direct gap of 2.61 eV.", "Some polarisation reaches 1 per μm at 2.66 eV, and at 3.06 eV all of them do, a spread of 0.41 eV. By axis, it is first reached at 3.06 eV across c and 2.66 eV along c. In between, the strongest absorption falls back to 1.4 per μm, at 3.06 eV.", "Up to 10 eV, the mean ε₂, smoothed by 0.1 eV, has peaks of 3.9 at 3.9 eV, 10 at 8.2 eV and 5.8 at 9.8 eV.", "The mean index rises by 0.0805 from 656 to 486 nm, for an Abbe number of 12.6, which doesn't count, since the crystal absorbs at or near those wavelengths.", "Sunlight (AM1.5G) offers 4.9 mA/cm² above the band gap of 2.61 eV, of which a film 500 nm thick on a mirror, with no reflection at its front, absorbs 2.8. With only the radiative loss of a perfect absorber with that gap, a film's efficiency would be 5.9%."]}, "run_times": {"this_property": ["HSE06 single point with band energies (9 atoms, 4×4×4 k-mesh, bands at 1 k-point): 31 s on 16 vCPUs (Intel Xeon).", "r²SCAN single point with independent-particle optics, 2 runs (9 atoms, 5×5×5 k-mesh): 18 s (1 k-point for the optics, 25 empty bands) and 7.5 min (42 empty bands, k·p interpolation between the k-points) on 4 vCPUs (Intel Xeon).", "Together these used 40 vCPU-minutes."]}}